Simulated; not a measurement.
{"formula": "KTbP4O12", "space_group": "P2_1", "property": "elastic stiffness", "method": {"name": "r²SCAN, from the stresses under strains of about 1% with the atoms relaxed, at 0 K", "program": "our DFT code", "known_error": "In our tests of r²SCAN on semiconductors and insulators without moments, the bulk modulus was typically 6% from the measured one (167 crystals), and the shear modulus 4%, mostly too high (57)."}, "notes": ["The constants are the independent ones, in Voigt's notation, with x along a and y in the plane of a and b.", "The first three moduli are a polycrystal's, as Hill's means of Reuss's and Voigt's bounds, and they give the sound speeds and the Debye temperature. The hydrostatic bulk modulus is a single crystal's, in the limit of zero pressure. The minimum conductivity is Cahill's estimate of what vibrations alone would carry in the same solid fully disordered, at high temperature, and isn't the crystal's.", "An elastically stable crystal can still have unstable vibrations.", "With 4f held in the core, any softening from those electrons' order or their response to a strain is left out. In our tests on 19 such crystals of trivalent lanthanides, eight of them elements, the bulk modulus was typically 4% from the measured one.", "The remaining notes are on the crystal's structure and ground state.", "Tb is calculated as trivalent, with its 4f electrons held in the core, so their moment and levels are left out. Its PAW file is pslibrary's, regenerated with an added f projector that was set by agreement with VASP.", "Tb's filled 4f level can really lie above the anions' bands, and narrow the gap greatly.", "The gap in r²SCAN is usually too narrow, unless a real 4f level lies inside it."], "structure": {"cell": {"a": 7.245, "b": 8.323, "c": 7.88, "beta": 91.68}, "sites": [["K", "2a", 0.2326, -0.0015, 0.2802], ["Tb", "2a", 0.2631, 0.3131, 0.757], ["P", "2a", 0.0637, 0.9377, 0.9044], ["P", "2a", 0.1158, 0.5656, 0.4006], ["P", "2a", 0.4009, 0.7304, 0.9022], ["P", "2a", 0.4978, 0.4637, 0.3803], ["O", "2a", 0.0264, 0.7205, 0.3529], ["O", "2a", 0.0363, 0.4254, 0.279], ["O", "2a", 0.074, 0.4097, 0.962], ["O", "2a", 0.1106, 0.509, 0.5791], ["O", "2a", 0.1805, 0.0835, 0.9274], ["O", "2a", 0.1886, 0.7804, 0.8895], ["O", "2a", 0.3243, 0.577, 0.3423], ["O", "2a", 0.3334, 0.0659, 0.615], ["O", "2a", 0.4136, 0.5678, 0.8261], ["O", "2a", 0.4655, 0.363, 0.533], ["O", "2a", 0.4739, 0.7594, 0.0782], ["O", "2a", 0.4903, 0.3551, 0.214]], "relaxed_in": "r²SCAN", "starting_structure": "a calculated one from the Materials Project"}, "values": {"bulk_modulus_GPa": 55.8, "shear_modulus_GPa": 40.6, "young_modulus_GPa": 98.0, "poisson_ratio": 0.21, "elastically_stable": true, "elastic_constants_GPa": {"C11": 106, "C12": 20.4, "C13": 38.2, "C22": 102, "C23": 34.5, "C33": 116, "C44": 32.4, "C55": 55.4, "C66": 43.9, "C15": -8.7, "C25": -13.4, "C35": 2.4, "C46": -3.9}, "density_g_per_cm3": 3.59, "hydrostatic_bulk_modulus_GPa": 54.8, "bulk_modulus_bounds_GPa": [54.8, 56.8], "shear_modulus_bounds_GPa": [39.4, 41.8], "universal_anisotropy_index": 0.34, "bulk_over_shear_modulus": 1.37, "young_moduli_along_x_y_z_GPa": [91.5, 87.9, 93.8], "linear_compressibilities_along_x_y_z_per_TPa": [6.73, 7.4, 4.13], "longitudinal_sound_speed_km_per_s": 5.53, "transverse_sound_speed_km_per_s": 3.36, "mean_sound_speed_km_per_s": 3.71, "debye_temperature_K": 468, "minimum_lattice_thermal_conductivity_W_per_m_K": 1.2}, "ground_state": {"method": "r²SCAN", "program": "our DFT code", "energy_above_hull_meV_per_atom": 0, "magnetic_order_without_4f_moments": "none"}, "run_times": {"this_property": ["Our DFT code, r²SCAN relaxation in a fixed cell for the elastic constants, 9 runs (36 atoms, 48 k-points): from 37 s (3 steps) to 2.0 min (7 steps) on 16 vCPUs (AMD EPYC), summing to 12 min."]}}